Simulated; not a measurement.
{"what": "the O 1s and In 3d XPS lines at a defect", "defect": "interstitial H", "place": "2.1 Å into the amorphous InGaZn₄O₇ from interface 2, amorphous InGaZn₄O₇ over amorphous Al₂O₃", "stack": "amorphous Al₂O₃ on amorphous InGaZn₄O₇", "model": "The clean cell has 273 atoms and is 11.0 × 11.0 Å in the plane. It repeats 14 Å of amorphous InGaZn₄O₇ and 11 Å of amorphous Al₂O₃, with no vacuum. The periodic stack has 14 Å of amorphous InGaZn₄O₇ and 11 Å of amorphous Al₂O₃, with two abrupt interfaces and no hydrogen. Both glasses were melted and quenched together, with walls to keep their cations from mixing, on the learned potential NEP89, and then annealed on the learned potential PET-MAD, while a restraint kept the layers from polarising along the normal. This one was chosen from 10 that r²SCAN relaxed, by their energies, gaps, built-in fields and odd coordinations. r²SCAN aged it by keeping whichever of 490 local disturbances lowered it, and relaxed its atoms and its period at a fixed area. The disorder of so small a cell leaves a built-in field of about 0.6 V/nm in the amorphous Al₂O₃, in r²SCAN. It is one model of many possible local structures.", "method": "XPS binding energies by ΔSCF in VASP 6.6.1, with plane waves to 420 eV and PAW potentials, in the screened hybrid HSE06, the meta-GGA r²SCAN and the GGA PBEsol, each self-consistent. A binding energy is the total energy with one core electron taken from one atom, less the ground state's, with the atoms held. The valence electrons relax about the hole. The hole is spherical and has no spin, and the other core electrons are frozen, so there are no multiplets, spin–orbit splittings, satellites or widths. The structures were relaxed beforehand in our DFT code's HSE06. The runs have the one k-point (¼, ¼, ¼). The electron leaves the cell, and the hole's periodic images are removed by this study's own solution of Komsa and Pasquarello's model, with the layers' calculated optical permittivities. That leaves a lone hole at its nearest interface, with the thick layer on each side going on for ever, and with any layer of under 8.5 Å between them as it is. No layer has free carriers. The defect has the lowest form that a search found near its site, from starts that were built by rule or proposed by learned potentials. It's named as it was built, and its bonds show what it became. Only a few of the added and near atoms have a hole. Most near ones were picked for a bond to an added atom or for the largest change of their potential in our DFT code, so they aren't typical. Each charge has the spin that a search for lower electronic states found in our DFT code, and keeps it with the hole. Of the charges that stayed at the defect, those given are up to three that HSE06 has lowest as the Fermi level crosses the upper half of the gap of amorphous InGaZn₄O₇, with the one at its top, and the neutral one of a bare O vacancy. None under −4 was tried, and those over +4 only for some impurities and added protons. The defect's own images are removed by that model too, with static permittivities, and its cell is lined up with the clean stack at the far atoms. The PAW files are Al_GW, Ga_d, H, In_d, O and Zn. VASP's warning from BRMIX comes once, as a charged cell's run starts from neutral atoms' densities, and is harmless there. Where mixing didn't settle, a run went on by direct minimisation, and any error from FEXCP is that first try's.", "known_errors": "Against measurements, this study's HSE06 values (r²SCAN's at metals) were off on average by 0.32 eV (28.4%) in 55 shifts of atoms at interfaces or defects (with the right sign in 50 of the 51 of 0.3 eV or more), 0.33 eV (12.1%) in 16 shifts between layers (with the right sign in 16 of the 16 of 0.3 eV or more) and 0.42 eV (42% of a typical shift of 1 eV) in 38 lines counted from another element's or from a metal's Fermi level. Our marks are 25% with nine right signs in ten for each of the first two groups, and 0.5 eV for the third. By those, the first misses. Without GeO₂'s values, whose miss led us to change Ge's PAW file, the first group was 0.29 eV (26.6%) off, and the first misses. 49 more measured values have no calculated one. A measured peak's assignment to a bonding is itself often inferred, and some were measured on another shell, as Ga's and Ge's 3d. Of the shifts in the first two groups, O's 12 were 0.50 eV (32.1%) off; In's 2 were 0.20 eV (41%) off, too small. As a test of the frozen core, HSE06's shifts between gas molecules were set against all-electron ΔSCF in PySCF: O 1s was, on average over 15 shifts, 0.02 eV (1%) off; In 3d was, in one shift, within 0.01 eV (1%). In r²SCAN, a cell of twice the area moved six shifts in three clean stacks by up to 0.04 eV (4% of a shift of 1 eV), and a 4 × 4 mesh of k-points by up to 0.01. A shift between two layers includes this model's interface dipole. Its error can only be judged from the band offsets, which have the functional's own error too. Over this study's defects the size checks average 0.02, 0.03 and 0.07 eV at charges 0, ±1 and ±2 (about 9, 3 and 6% of the initial-state changes), though far-reaching forms have none. At ±3 and ±4, where few have one, the correction for the defect's images averages 0.4 eV (25%). No higher charge has one, so those are the least sure. ", "conventions": "A shift is positive where the binding energy is higher, and counts from a layer's mean line in the clean stack: O 1s and In 3d from that of the amorphous InGaZn₄O₇ and O 1s from that of the amorphous Al₂O₃. A mean line is that of the layer's regular inner atoms, with their mean initial state and the mean screening of up to three of them. A shift's initial-state part is that of the core's Kohn–Sham level in the ground state, and its final-state part is the rest, which comes from how the hole is screened. Where both layers have an element, each atom's shift counts from the layer in which it lies. No shift between the two layers is given, since this model's interface dipole is probably far from a real stack's. Each binding energy is calculated as a difference from the same line in a gas, and put on an absolute scale by the measured O 1s at 539.9 eV in H₂O (as given in Huang, J. Chem. Theory Comput., 20, 7990, 2024). A shift uses no measured value. The valence edge of amorphous InGaZn₄O₇ is its bulk's, at the layer's middle in the clean stack, in each functional's own bands, and a crystal's includes spin–orbit coupling. Its distance from this cell's last filled level is our DFT code's, with r²SCAN's for PBEsol. A measurement from the Fermi level is higher by that level's height over the edge. An IAO charge is an atom's charge in our DFT code's intrinsic atomic orbitals, in HSE06, without the hole. Atoms keep their numbers in the clean stack. A depth counts from the plane that divides two layers, which an interface's own atoms can lie on either side of. Interface 1 is amorphous InGaZn₄O₇ under amorphous Al₂O₃. Interface 2 is amorphous InGaZn₄O₇ over amorphous Al₂O₃. Added atoms follow the last. A change is an atom's binding energy with the defect, less its own in the clean stack. Places in Å count from the defect's centre, with z across the layers. A size check is what a cell of twice the area, relaxed again, would add to a line's initial-state part, going by the potential at that atom in our DFT code's HSE06. The values don't include it.", "mean_lines_of_the_clean_stack": [{"line": "In 3d", "layer": "amorphous InGaZn₄O₇", "inner_atoms": 8, "of_which_a_hole_counts_in_the_mean": 3, "shift_eV": "the zero", "In 3d binding energy from the valence edge of amorphous InGaZn₄O₇, less that of gaseous InCl₃ from the vacuum, eV": {"HSE06": -10.81, "r²SCAN": -10.08, "PBEsol": -9.91}, "standard_deviation_of_their_initial_state_shifts_in_PBEsol_eV": 0.33, "slope_of_the_layer's_initial_state_shifts_along_z_in_PBEsol_eV_per_nm": -0.35, "part of the line that is screening by the other layers, in the continuum model, eV": 0.03}, {"line": "O 1s", "layer": "amorphous InGaZn₄O₇", "inner_atoms": 42, "of_which_a_hole_counts_in_the_mean": 3, "shift_eV": "the zero", "O 1s binding energy from the valence edge of amorphous InGaZn₄O₇, eV": {"HSE06": 527.95, "r²SCAN": 528.76, "PBEsol": 529.07}, "standard_deviation_of_their_initial_state_shifts_in_PBEsol_eV": 0.35, "slope_of_the_layer's_initial_state_shifts_along_z_in_PBEsol_eV_per_nm": -0.35, "part of the line that is screening by the other layers, in the continuum model, eV": 0.03}, {"line": "O 1s", "layer": "amorphous Al₂O₃", "inner_atoms": 34, "of_which_a_hole_counts_in_the_mean": 3, "shift_eV": "the zero", "standard_deviation_of_their_initial_state_shifts_in_PBEsol_eV": 0.35, "slope_of_the_layer's_initial_state_shifts_along_z_in_PBEsol_eV_per_nm": 0.39, "part of the line that is screening by the other layers, in the continuum model, eV": -0.05}], "the_same_atoms_in_the_clean_stack": [{"atom": "O139", "place": "2.5 Å into the amorphous InGaZn₄O₇ from interface 2", "bonds_angstrom": {"In21": 2.09, "In17": 2.122, "In20": 2.303}, "bond_angles_degrees": [85, 102, 155], "iao_charge": -0.94, "O 1s shift, eV": {"HSE06": -0.53, "r²SCAN": -0.54, "PBEsol": -0.56}, "parts_of_PBEsol's_shift_eV": {"initial_state": -0.42, "final_state": -0.14}}, {"atom": "In17", "place": "2.1 Å into the amorphous InGaZn₄O₇ from interface 2", "bonds_angstrom": {"O260": 2.055, "O139": 2.122, "O84": 2.133, "O75": 2.175, "O240": 2.211, "O226": 2.248}, "iao_charge": 1.16, "In 3d shift, eV": {"HSE06": -0.31, "r²SCAN": -0.28, "PBEsol": -0.24}, "parts_of_PBEsol's_shift_eV": {"initial_state": -0.34, "final_state": 0.1}}], "with_the_defect": [{"charge": "+1", "net_spin_moment_mu_B": 0, "Fermi levels at which our DFT code's HSE06 has it lowest of the charges that stayed at the defect, in eV over the valence edge of amorphous InGaZn₄O₇ where that layer comes nearest, in a gap of 2.47 eV": [0.0, 2.47], "place": "2.1 Å into the amorphous InGaZn₄O₇ from interface 2", "new_bonds_angstrom": {"O139–H274": 0.96}, "broken_bonds_angstrom": {"Zn43–O89": 2.62}, "atoms_with_a_hole": [{"atom": "O139", "which": "bonded to the added H", "place": "2.5 Å into the amorphous InGaZn₄O₇ from interface 2", "bonds_angstrom": {"H274": 0.964, "In21": 2.202, "In17": 2.229, "In20": 2.405}, "iao_charge": -0.76, "O 1s shift, eV": {"HSE06": 2.29, "r²SCAN": 2.21, "PBEsol": 1.92}, "parts_of_PBEsol's_shift_eV": {"initial_state": 1.21, "final_state": 0.71}, "change_eV": {"HSE06": 2.82, "r²SCAN": 2.76, "PBEsol": 2.47}, "parts_of_PBEsol's_change_eV": {"initial_state": 1.63, "final_state": 0.84}, "size_check_eV": 0.04}, {"atom": "In17", "which": "2.6 Å from the defect's centre", "place": "2.0 Å into the amorphous InGaZn₄O₇ from interface 2", "bonds_angstrom": {"O260": 2.041, "O84": 2.096, "O240": 2.167, "O75": 2.168, "O139": 2.229, "O226": 2.254}, "iao_charge": 1.18, "In 3d shift, eV": {"HSE06": 0.19, "r²SCAN": 0.19, "PBEsol": 0.18}, "parts_of_PBEsol's_shift_eV": {"initial_state": 0.07, "final_state": 0.11}, "change_eV": {"HSE06": 0.5, "r²SCAN": 0.47, "PBEsol": 0.42}, "parts_of_PBEsol's_change_eV": {"initial_state": 0.41, "final_state": 0.01}, "size_check_eV": 0.04}], "near_atoms_angstrom": {"H274": [0.0, 0.0, 0.0], "O139": [-0.85, -0.02, 0.45], "O240": [-0.88, 1.23, -1.86], "O67": [1.38, -1.99, 0.06], "Zn47": [1.15, 1.33, 1.69], "Zn39": [1.12, 1.45, -1.66], "In21": [-0.5, -1.83, 1.66], "O89": [2.32, 1.11, 0.1], "In17": [-1.7, 1.99, 0.0], "In20": [-2.05, -0.78, -1.49], "Al189": [1.23, -1.91, -1.74], "O117": [1.9, -0.34, -2.15], "O108": [0.52, -0.28, 2.88], "O75": [0.09, 2.84, 0.87], "O109": [-0.4, -1.74, -2.46], "Zn50": [2.9, -0.76, 0.5], "O120": [-1.66, -2.56, 0.05]}, "PBEsol's initial-state changes of the near atoms' lines, with no hole, eV": {"O139 1s": 1.63, "O240 1s": 0.33, "O67 1s": 0.28, "Zn47 2p": 0.22, "Zn39 2p": 0.31, "In21 3d": 0.4, "O89 1s": 0.16, "In17 3d": 0.41, "In20 3d": 0.42, "Al189 2p": 0.29, "O117 1s": 0.28, "O108 1s": 0.17, "O75 1s": 0.21, "O109 1s": 0.29, "Zn50 2p": 0.12, "O120 1s": 0.21}}], "agreement_of_the_functionals_on_the_changes": {"margin": 0.1, "all methods": {"on_each_atom's_sign": {"agree": 2, "disagree": 0}, "on_each_pair's_order": {"agree": 1, "disagree": 0}}, "r²SCAN against HSE06": {"on_each_atom's_sign": {"agree": 2, "disagree": 0}, "on_each_pair's_order": {"agree": 1, "disagree": 0}, "mean_difference": -0.045, "mean_absolute_difference_as_percent_of_the_mean_size": 2.7, "mean_absolute_difference_in_changes_between_atoms_as_percent_of_their_mean_size": 1.3}, "PBEsol against HSE06": {"on_each_atom's_sign": {"agree": 2, "disagree": 0}, "on_each_pair's_order": {"agree": 1, "disagree": 0}, "mean_difference": -0.215, "mean_absolute_difference_as_percent_of_the_mean_size": 13.0, "mean_absolute_difference_in_changes_between_atoms_as_percent_of_their_mean_size": 11.6}}, "median minutes for one hole on 32 CPUs, with each functional starting from the last one's orbitals": {"PBEsol": 6.7, "r²SCAN": 5.3, "HSE06": 53.9}, "run_times": ["single points of the ground state in VASP, in PBEsol, then r²SCAN, then HSE06, 2 runs (273 to 274 atoms): 4,302 to 5,150 s each on 32 vCPUs (AMD EPYC, Intel Xeon).", "single points with a core hole in VASP, in PBEsol, then r²SCAN, then HSE06, 13 runs (273 to 274 atoms): 3,337 to 10,407 s each on 32 vCPUs (AMD EPYC, Intel Xeon)."]}